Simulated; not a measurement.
{"formula": "Ba3Pd4Sb4", "space_group": "Pmmm", "property": "Bader charges", "method": {"name": "r²SCAN+rVV10, with Bader's analysis of the density", "program": "our DFT code", "known_error": "In our tests on over 100 crystals, our DFT code's and VASP's mean charges of an element differed by 0.01 e in the median, and by about 0.3 e at most, in perchlorates, where our DFT code's match a calculation with all the electrons."}, "notes": ["Sites are numbered by element in the order of the structure's list, and are given only where an element's atoms differ by 0.05 e or more.", "A Bader charge is not an oxidation state: in a salt it's usually smaller, and in an alloy it also counts how the atoms share the space.", "Our own script averages the atoms' charges, and gives any maximum of the density on a bond between two like atoms of a non-metal or metalloid to those atoms.", "Electrons between the atoms, as in an electride, count as an atom's unless the density has a maximum there.", "The values leave out spin–orbit coupling."], "caution": "The crystal's structure or ground state is in some doubt; see the notes after the results.", "values": {"mean_charges_e": {"Ba": 1.31, "Pd": -0.6, "Sb": -0.38}, "charges_of_unlike_sites_e": {"Pd1": -0.46, "Pd2": -0.47, "Pd3": -0.73, "Sb1": -0.18, "Sb2": -0.58}, "mean_basin_volumes_Å3": {"Ba": 26.7, "Pd": 24.8, "Sb": 29.6}}, "structure": {"cell": {"a": 4.688, "b": 4.688, "c": 13.531}, "sites": [["Ba", "1a", 0, 0, 0], ["Ba", "2r", 0, 0.5, 0.3027], ["Pd", "1c", 0, 0, 0.5], ["Pd", "1h", 0.5, 0.5, 0.5], ["Pd", "2s", 0.5, 0, 0.1934], ["Sb", "2s", 0.5, 0, 0.3898], ["Sb", "2t", 0.5, 0.5, 0.1079]], "relaxed_in": "r²SCAN+rVV10", "starting_structure": "a calculated one from the Open Quantum Materials Database"}, "ground_state": {"method": "r²SCAN+rVV10", "program": "our DFT code", "energy_above_hull_meV_per_atom": 17, "magnetic_order": "none"}, "notes_on_the_results": {"notes": ["The remaining notes are on the crystal's structure and ground state.", "The crystal lies 17 meV per atom above another structure of this formula, one from Alexandria in space group C2/m."]}, "run_times": {"this_property": ["Our DFT code, r²SCAN+rVV10 single point with Bader charges (11 atoms, 324 k-points): 22 s on 16 vCPUs (Intel Xeon)."]}}